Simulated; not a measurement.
{"formula": "La3YO6", "space_group": "R-3", "property": "point defect", "of": {"defect": "Mg on Y's site", "site": ["Y", "3a", 0, 0, 0]}, "method": {"name": "DD-RSH-CAM supercell at one k-point, with the atoms held where r²SCAN left them after a search in PBEsol, and corrected for its size", "program": "VASP 6.6.1, with our DFT code for the band gap and the permittivities, and pydefect 0.10.1 for the correction", "known_error": "Four deep acceptors' levels were 0.4 to 1.2 eV deeper than measured."}, "notes": ["VASP then ran DD-RSH-CAM on four of the defect's structures and on the perfect cell, with the atoms held. Those are the states that were stable in r²SCAN or might become so, and the hybrid hasn't tested any other charge. The valence-band top is the perfect cell's highest level, moved by r²SCAN's step from its k-point to the true top, and the gap of 6.7 eV is DD-RSH-CAM's by our DFT code. DD-RSH-CAM's share of exact exchange falls from 100% at short range to 25% at long range, which is the inverse of the crystal's electronic permittivity, and is half way between at 0.4 Å.", "This Mg has no valence electron left to give once the defect's charge is −1, so at +1 the further holes are on the host's atoms. Only the nearest neighbours are listed, so longer bonds may be left out.", "In our tests on nine oxides of Zn, Cd or main-group metals, DD-RSH-CAM's gap was always wider than the measured one, by 0.7 eV on average. So this gap may be too wide, and levels may lie nearer one edge or both than is given.", "The remaining notes are on the crystal's structure and ground state.", "The gap in r²SCAN is typically 20 to 30% too narrow, by our tests."], "caution": "Some of these results are doubtful; see the notes after them.", "structure": {"cell": {"a": 10.145, "c": 11.787}, "sites": [["La", "18f", 0.0384, 0.2661, 0.2089], ["Y", "3a", 0, 0, 0], ["Y", "3b", 0, 0, 0.5], ["O", "18f", 0.0274, 0.1845, 0.8776], ["O", "18f", 0.0303, 0.2121, 0.4056]], "relaxed_in": "r²SCAN", "starting_structure": "a calculated one from the Alexandria database"}, "values": {"host_band_gap_eV": 6.7, "stable_charges": [1, -1], "transition_levels": [{"charges": "+1/-1", "above_valence_band_eV": 2.05, "below_conduction_band_eV": 4.65}]}, "ground_state": {"method": "r²SCAN", "program": "our DFT code", "energy_above_hull_meV_per_atom": 4, "magnetic_order": "none"}, "notes_on_the_results": {"notes": ["Charges from +3 to −1 were calculated, in a supercell of 60 atoms whose images lie 10.1 Å apart. There, at one mean-value k-point, away from Γ, VASP relaxed 17 defect structures with PBEsol, and then, with r²SCAN, the best at each charge that the defect held. A relaxation stops, often at its first step in the second functional, once it is predicted to gain under 4 meV more in the first or 8 meV in the second, and that gain is counted. One that runs out of steps may have up to 50 meV left. The size correction (after Kumagai and Oba) uses a static permittivity of 14.9 to 16.6 by axis. Of two sites it is on the one that is lowest at a charge of −1, by 0.55 eV in PBEsol. Its other charges were started only there, and on another site its levels may differ.", "As the Fermi level rises through the gap, the defect's charge goes from +1 to −1. (+1/−1) lies 2.05 eV above the valence-band top and 4.65 eV below the conduction-band bottom. It takes more than one electron at once (negative U), and there the charge 0 lies 0.28 eV higher.", "Counting from the valence-band top, the study from r²SCAN's energies, in HSE06's gap of 5.4 eV, has (+1/0) unsettled at 0.74 eV; (0/−1) at 1.07 eV. That puts (0/−1) 4.32 eV below HSE06's conduction-band bottom. That study's energy at a charge of 0 isn't plain r²SCAN's, whose self-interaction tends to spread a carrier. The trapped hole's energy is taken from its orbital, as calculated in the same structure without that carrier.", "At a charge of −1, it has 6 O at 2.20 to 2.22 Å, where Y had 6 O at 2.27 Å. At a charge of +1, it has 6 O at 2.01 to 2.32 Å, where Y had 6 O at 2.27 Å, and lies 0.3 Å off the site, and 2 O atoms have moved 0.7 to 0.8 Å off their sites, and two O have formed a bond of 1.53 Å.", "At a charge of +1, DD-RSH-CAM leaves a force of 1.1 eV/Å, net of any in the perfect cell, on an atom, so that state might gain up to some tenths of an eV by relaxing. With self-interaction taken out, the study in r²SCAN traps a hole 1.07 eV from the valence-band top, at a charge of 0. Methods can differ by half an eV or more on such a carrier, even on one structure.", "Much of the conduction-band bottom lies on La, whose 4f levels r²SCAN misplaces, so the defect's levels are less sure than usual.", "The remaining notes are on the crystal's structure and ground state.", "Learned potentials relaxed some other structures of this formula and put them higher, and DFT didn't calculate them, so one may still be lower."]}, "run_times": {"this_property": ["Our DFT code, r²SCAN DFPT permittivity and Born charges with their ground state (20 atoms, 32 k-points, further k-points of its own for the field's response): 14 s on 16 vCPUs (AMD EPYC).", "Our DFT code, RPA@r²SCAN dielectric matrix at one q-point with its ground state (20 atoms, 4 k-points, 1,461 empty bands, 150 eV screening cutoff): 40 s on 16 vCPUs (Intel Xeon).", "Our DFT code, DD-RSH-CAM single point (20 atoms, 3×3×3 k-mesh): 41 s on 16 vCPUs (AMD EPYC).", "Our DFT code, DD-RSH-CAM's screened stand-in single point with band energies (20 atoms, 3×3×3 k-mesh, bands at 1 k-point): 72 s on 16 vCPUs (AMD EPYC).", "Our DFT code, r²SCAN single point (20 atoms, 32 k-points): 11 s on 4 vCPUs (Intel Xeon 6975P-C).", "Our DFT code, HSE06 single point with band energies (20 atoms, 3×3×3 k-mesh, bands at 1 k-point): 72 s on 16 vCPUs (AMD EPYC).", "Our DFT code, r²SCAN single point with band energies (20 atoms, 54 k-points, bands at 4 k-points): 6 s on 16 vCPUs (AMD EPYC).", "Our DFT code, r²SCAN DFPT Γ-point phonons, permittivity and Born charges with their ground state (20 atoms, 32 k-points, further k-points of its own for the field's response): 32 s on 16 vCPUs (AMD EPYC).", "pydefect, finite-size charge corrections, 24 runs: 2 to 4 s each on 4 vCPUs (AMD EPYC), summing to 57 s.", "Its runs, timed or not, include those on the perfect crystal, and the semilocal search for the defect's structures."]}}